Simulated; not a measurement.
{"formula": "RbTiO(PO4)", "space_group": "Pna2_1", "property": "relaxed structure and ground state", "method": {"name": "r²SCAN+rVV10", "program": "dft", "in_general": "The crystal is relaxed with density functional theory in a plane-wave PAW code, using r²SCAN+rVV10, with spin. That is r²SCAN, a meta-GGA functional, with the nonlocal rVV10 term for dispersion forces. DFT starts from a learned potential's guess (PET-MAD or PET-OMat) where that lies near the starting structure, and from the starting structure too where the guess goes far. A few collinear magnetic orders are tried wherever a moment survives, and the relaxation keeps the starting symmetry unless such an order lowers it. All this is at 0 K, for perfectly ordered crystals, without zero-point energy, spin–orbit coupling or a Hubbard U."}, "structure": {"cell": {"a": 12.924, "b": 6.498, "c": 10.512}, "sites": [["Rb", "4a", 0.1065, 0.1899, 0], ["Rb", "4a", 0.1158, 0.7827, 0.2478], ["Ti", "4a", 0.1283, 0.4988, 0.5668], ["Ti", "4a", 0.2466, 0.7618, 0.8165], ["P", "4a", 0.0005, 0.3337, 0.3123], ["P", "4a", 0.18, 0.003, 0.56], ["O", "4a", 0.0129, 0.4801, 0.4248], ["O", "4a", 0.013, 0.5401, 0.6888], ["O", "4a", 0.0948, 0.8067, 0.8333], ["O", "4a", 0.0983, 0.201, 0.2928], ["O", "4a", 0.1124, 0.1921, 0.5886], ["O", "4a", 0.1137, 0.8133, 0.5296], ["O", "4a", 0.2206, 0.4606, 0.4304], ["O", "4a", 0.2228, 0.5506, 0.6842], ["O", "4a", 0.2484, 0.4602, 0.1742], ["O", "4a", 0.2478, 0.5436, 0.945]], "relaxed_in": "r²SCAN+rVV10", "starting_structure": "a measured one from the Crystallography Open Database", "before_relaxation": {"space_group": "Pna2_1", "cell": {"a": 12.963, "b": 6.503, "c": 10.561}, "sites": [["Rb", "4a", 0.1055, 0.1921, 0], ["Rb", "4a", 0.115, 0.7835, 0.2488], ["Ti", "4a", 0.1271, 0.4997, 0.5745], ["Ti", "4a", 0.2483, 0.768, 0.8231], ["P", "4a", 0.0003, 0.3331, 0.3169], ["P", "4a", 0.1799, 0.0019, 0.5623], ["O", "4a", 0.0145, 0.4791, 0.4286], ["O", "4a", 0.0136, 0.5389, 0.6943], ["O", "4a", 0.0945, 0.8062, 0.8376], ["O", "4a", 0.0981, 0.2018, 0.2952], ["O", "4a", 0.1129, 0.1904, 0.5901], ["O", "4a", 0.1138, 0.8115, 0.5322], ["O", "4a", 0.222, 0.4607, 0.4315], ["O", "4a", 0.2226, 0.5451, 0.6845], ["O", "4a", 0.2479, 0.4579, 0.1743], ["O", "4a", 0.249, 0.5437, 0.9474]]}}, "values": {"volume_Å3_per_atom": 13.79, "density_g_per_cm3": 3.68, "formation_energy_eV_per_atom": -2.892, "cohesive_energy_eV_per_atom": 5.83, "band_gap_eV": 3.56, "least_direct_gap_eV": 3.56, "magnetic_order": "none"}, "measured": ["Measured at 293 K: a = 12.963 Å, b = 6.503 Å and c = 10.561 Å (Norberg et al., Acta Crystallographica B, 2003; COD 2103975). The relaxed volume is 0.8% smaller. In the measured cell, the relaxed fractional coordinates put every atom within 0.06 Å of its measured place."], "notes_on_the_results": {"notes": ["Relaxed RbTiO(PO₄): space group Pna2_1, 64 atoms in the primitive cell, 13.79 Å³ per atom, 3.68 g/cm³", "Neighbours: Rb1 and Rb2 have 9 O at 2.75 to 3.40 Å [more O from 3.72 Å]. Ti1 and Ti2 have 6 O at 1.77 to 2.11 Å [TiO₆ octahedron, uneven bonds, angles 82 to 100°]. P1 and P2 have 4 O at 1.53 to 1.55 Å. O1, O2, O4, O6, O9 and O10 have 1 P at 1.53 to 1.55 Å, 1 Ti at 1.96 to 2.11 Å (P–O–Ti 131 to 134°) and 2 Rb at 2.75 to 3.21 Å. O3 and O5 have 1 P at 1.54 to 1.55 Å, 1 Ti at 1.99 to 2.02 Å (P–O–Ti 133 to 135°) and 1 Rb at 3.05 to 3.40 Å. O7 has 2 Ti at 1.81 and 1.88 Å (138° apart) and 2 Rb at 2.78 and 3.15 Å. O8 has 2 Ti at 1.77 and 1.98 Å (137° apart) and 2 Rb at 2.80 and 3.07 Å. The shortest Rb–P distance is 3.35 Å, Ti–Ti 3.45 Å, Rb–Ti 3.66 Å and Rb–Rb 3.72 Å.", "Formation energy: −2.892 eV per atom, from bcc Rb (space group Im-3m), ω-Ti (space group P6/mmm, lower in r²SCAN+rVV10 than its usual form), black P (space group Cmce; measured enthalpies start from red P or else from white P, which lies higher) and O₂ molecules.", "Magnetism: no moments survive from a start with parallel spins.", "Band gap (r²SCAN+rVV10): 3.56 eV, direct, at the zone-boundary point k = (0, 0.5, 0.5). Here k is in the reciprocal axes of the conventional cell."]}, "run_times": {"this_calculation": ["The learned potential PET-MAD, first guess at the structure, which DFT may not use (64 atoms): 24 s on 4 vCPUs (Intel Xeon).", "r²SCAN+rVV10 single point, 2 runs (64 atoms): 27 s (12 k-points, spin-polarised) and 47 s (54 k-points) on 16 vCPUs (AMD EPYC).", "r²SCAN+rVV10 relaxation (64 atoms, 12 k-points, 7 steps): 33 s on 16 vCPUs (AMD EPYC).", "r²SCAN+rVV10 single point with band energies, 3 runs (64 atoms, 12 k-points): from 31 s (bands at 20 k-points) to 59 s (bands at 39 k-points) on 16 vCPUs, summing to 2.4 min.", "Together these used 68 vCPU-minutes."]}}